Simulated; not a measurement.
{"formula": "ZnTe5", "space_group": "Cmmm", "property": "Bader charges", "method": {"name": "r²SCAN+rVV10, with Bader's analysis of the density", "program": "our DFT code", "known_error": "In our tests on over 100 crystals, our DFT code's and VASP's mean charges of an element differed by 0.01 e in the median, and by about 0.3 e at most, in perchlorates, where our DFT code's match a calculation with all the electrons."}, "notes": ["Sites are numbered by element in the order of the structure's list, and are given only where an element's atoms differ by 0.05 e or more.", "A Bader charge is not an oxidation state: in a salt it's usually smaller, and in an alloy it also counts how the atoms share the space.", "Our own script averages the atoms' charges, and gives any maximum of the density on a bond between two like atoms of a non-metal or metalloid to those atoms.", "Electrons between the atoms, as in an electride, count as an atom's unless the density has a maximum there.", "The values leave out spin–orbit coupling."], "structure": {"cell": {"a": 4.136, "b": 14.205, "c": 6.08}, "sites": [["Zn", "2a", 0, 0, 0], ["Te", "2d", 0, 0, 0.5], ["Te", "4i", 0, 0.3635, 0], ["Te", "4j", 0, 0.3463, 0.5]], "relaxed_in": "r²SCAN+rVV10", "starting_structure": "a calculated one from the Alexandria database"}, "values": {"mean_charges_e": {"Zn": 0.58, "Te": -0.12}, "charges_of_unlike_sites_e": {"Te1": 0.01, "Te2": -0.27, "Te3": -0.03}, "mean_basin_volumes_Å3": {"Zn": 15.3, "Te": 32.7}}, "ground_state": {"method": "r²SCAN+rVV10", "program": "our DFT code", "energy_above_hull_meV_per_atom": 131, "magnetic_order": "none"}, "run_times": {"this_property": ["Our DFT code, r²SCAN+rVV10 single point with Bader charges (6 atoms, 480 k-points): 35 s on 4 vCPUs (Intel Xeon)."]}}